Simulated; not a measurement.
{"title": "PH₂* → PH* + H*, at two neighbouring rebonded atoms at a step's foot (Si–PH₂ and Si–H) on Si(001)-2×1 with rebonded SB steps", "sort": "decomposition of an adsorbed fragment", "process": "epitaxy on Si from the vapour, or its doping, pretreatment or contamination", "equation": "PH₂* → PH* + H*", "surface": "Si(001)-2×1 with rebonded SB steps: a strip of the top layer, three dimers long, that repeats every eight surface spacings. The steps cross its dimer rows, and the lower terrace's first atoms are bonded to their edges. It is clean but for the reacting site. The site is two neighbouring rebonded atoms at a step's foot (Si and Si), of which the first bears PH₂ and the second H. In the equation, * marks a group on the surface.", "series": [{"series": "decomposition of an adsorbed fragment, as the face changes (reaction: PH₂* → PH* + H*; crystal: Si; cover of the other sites: none; other atom's group: H)", "what_changes": "the face", "here": "(001)-2×1 with rebonded SB steps, at two neighbouring rebonded atoms at a step's foot (Si–PH₂ and Si–H)"}, {"series": "decomposition of an adsorbed fragment, as the reaction changes (crystal: Si; face: (001)-2×1 with rebonded SB steps; cover of the other sites: none; site: two neighbouring rebonded atoms at a step's foot; other atom's group: H)", "what_changes": "the reaction", "here": "PH₂* → PH* + H*, at two neighbouring rebonded atoms at a step's foot (Si–PH₂ and Si–H)"}], "method": {"slab": "The slab has 7 atomic layers, and was built at the bulk's r²SCAN+rVV10 lattice constants. Its lowest two layers are held, as is the underside's ending of H. The top's reconstruction and cover were chosen, and weren't tested against others. For this record DFT relaxed all but the 128 held atoms of the slab's 272 (Si₂₀₄PH₆₇), in a periodic cell of 15.37 by 30.75 Å at 90° (4.73 nm²) that is 22.5 Å high.", "dft": "Plane-wave PAW DFT in our DFT code, with a cutoff of 510 eV (around which the plane waves fade out), the single k-point (0.25, 0.25), Gaussian smearing of 0.02 eV and a dipole correction. Structures were converged on r²SCAN+rVV10's own forces, to 0.03 eV/Å unless a doubt says otherwise, by our optimiser, in which a learned potential only chooses the next point. Each energy is then a single point with a search for lower electronic states, magnetic ones included. The values in HSE06-D3(BJ), rev-vdW-DF2 and RPBE are such single points on r²SCAN+rVV10's structures, and not those methods' own minima or saddles. RPBE has no dispersion term, so can put a state that dispersion binds, as it does a large adsorbed molecule, far too high.", "search": "Paths were searched with the potential PET-MAD (PET-MAD-S 1.6, learned from r²SCAN without spin), with D3(BJ) added. From 5 choices of reacting atoms it relaxed 106 poses with the bonds half made, tried to climb from 14 of them to saddles, and drove the bonds from 10 other starts, and found 4 paths, repeats included. The choices were of these sorts: the group's H moves to a surface Si atom that is two bonds from its site, and its P atom bonds to a surface Si atom that is bonded to its site; the group's H moves to a surface Si atom that is two bonds from its site, and its P atom bonds to a surface Si atom that is two bonds from its site; the group's H moves to a surface Si atom that is three or more bonds from its site, and its P atom bonds to a surface Si atom that is bonded to its site; the group's H moves to a surface Si atom that is three or more bonds from its site, and its P atom bonds to a surface Si atom that is two bonds from its site. 2 of the lowest paths were then tried in DFT. The record gives one that runs downhill from the gas if there is one, and otherwise the lowest, preferring those without side reactions. Each saddle has a negative curvature in DFT, and was followed down on both sides. A lower path, or another reaction altogether, may exist.", "zero_point_terms": "They are harmonic, from the vibrations of 14 atoms at and around the reacting bonds, with all the others held. Each is for r²SCAN+rVV10's own states, and needn't suit a method whose value is between others."}, "known_errors": ["This sort of step missed our check against measurements. Against a barrier that we estimated from the measured lifetime of SiH₃ on Si(001) and an assumed prefactor, with zero-point terms added and the lowest of our mechanisms, r²SCAN+rVV10 was 0.34 eV too low (36% of its size). On the same structures the error was 0.34 eV (37%) in HSE06-D3(BJ), 0.53 eV (56%) in rev-vdW-DF2, 0.40 eV (43%) in RPBE.", "In 94 random steps of this kind, a second search with two to four times the tries found a path more than 0.1 eV lower, or one with no barrier, in 6, where barriers averaged 1.0 eV. Six slower ones hadn't ended, and neither search can find a mechanism that wasn't among its routes.", "On our structures, mostly of non-metals, VASP's single points repeated 133 of r²SCAN+rVV10's barriers to 0.008 eV on average (1% of their mean size), and 159 reaction energies to 0.012 eV (1%). A finer k-mesh moved such values by under 0.01 eV on average (under 1%), and by 0.17 eV at most.", "Energies are electronic ones, extrapolated to no smearing, with no zero-point, thermal or entropy terms and no spin–orbit coupling. They hold for this slab and coverage, and the slab's size wasn't varied for this case."], "doubts": ["Some of these results are doubtful; see the notes after them."], "reacting_bonds": {"site_and_mechanism": "the group's H moves to a surface Si atom that is three or more bonds from its site, and its P atom bonds to a surface Si atom that is bonded to its site", "bonds_to_form": ["H272–Si19", "P270–Si27"], "bonds_to_break": ["P270–H272"], "bonds_free_to_break_or_stay": ["Si23–Si27"]}, "outcome": "Two saddles were found on the path.", "values": [{"quantity": "barrier", "definition": "The energy of saddle 1 less that of the surface before the step. It's the path's largest rise from a minimum to a later saddle.", "eV": {"r²SCAN+rVV10": 1.16, "HSE06-D3(BJ)": 1.33, "rev-vdW-DF2": 1.09, "RPBE": 1.22}, "agreement": "The slab's 3 methods with dispersion span 0.24 eV, or 21% of r²SCAN+rVV10's value.", "zero_point_term_to_add_eV": {"r²SCAN+rVV10": -0.12}}, {"quantity": "reverse barrier", "definition": "The energy of saddle 1 less that of the path's end. It's the largest such rise on the way back from the path's end.", "eV": {"r²SCAN+rVV10": 1.87, "HSE06-D3(BJ)": 1.98, "rev-vdW-DF2": 1.46, "RPBE": 1.43}, "agreement": "The slab's 3 methods with dispersion span 0.52 eV, or 28% of r²SCAN+rVV10's value.", "zero_point_term_to_add_eV": {"r²SCAN+rVV10": -0.13}}, {"quantity": "reaction energy", "definition": "The energy of the path's end less that of the surface before the step. It's negative where the step releases energy. The product is the minimum in which this path ends, and may not be the lowest.", "eV": {"r²SCAN+rVV10": -0.71, "HSE06-D3(BJ)": -0.65, "rev-vdW-DF2": -0.37, "RPBE": -0.2}, "agreement": "The slab's 3 methods with dispersion agree on the sign, and span 0.34 eV, or 48% of r²SCAN+rVV10's value. RPBE, without dispersion, has the same sign as r²SCAN+rVV10.", "zero_point_term_to_add_eV": {"r²SCAN+rVV10": 0.01}}, {"quantity": "reaction energy to the lowest product found", "definition": "The same equation's energy, to the lowest product of a separate search over sites and conformers, which a learned potential proposed and DFT relaxed. No path to that product was calculated. This case's series take this value. Its route or site, before it relaxed: the group's H moves to a surface Si atom that is two bonds from its site, and its P atom bonds to a surface Si atom that is bonded to its site. In it Si22 is bonded to H271, Si53, Si54 and Si26; Si23 is bonded to P270, Si54 and Si55; Si27 is bonded to P270, Si59, Si3 and Si58; P270 is bonded to H272, Si23 and Si27; H271 is bonded to Si22. Its total moment in r²SCAN+rVV10 is 2.0 μB, unlike that of the path's end.", "eV": {"r²SCAN+rVV10": -0.84, "HSE06-D3(BJ)": -0.84, "rev-vdW-DF2": -0.66, "RPBE": -0.51}, "agreement": "The slab's 3 methods with dispersion agree on the sign, and span 0.18 eV, or 21% of r²SCAN+rVV10's value. RPBE, without dispersion, has the same sign as r²SCAN+rVV10."}], "rate_constants": {"about": "log₁₀ of rates in s⁻¹ over one saddle at one site, by harmonic transition-state theory. Each takes its method's energies, and r²SCAN+rVV10's quantum vibrations of the atoms that the zero-point terms cover, with those under 50 cm⁻¹ raised to that. The spread is that of the methods with dispersion. It isn't the whole error, since tunnelling, other paths, anharmonic motion and the other atoms' entropy are left out. None is given where a barrier is too low for the theory, or from a molecule that the method binds by under 3kT. They haven't been checked against measurements, and aren't rates of growth or etching.", "tables": [{"of": "From the surface before the step over saddle 1.", "rates": [{"celsius": 400, "log10_per_second": {"r²SCAN+rVV10": 4.7, "HSE06-D3(BJ)": 3.4, "rev-vdW-DF2": 5.2, "RPBE": 4.2}, "spread_in_decades": 1.8}, {"celsius": 600, "log10_per_second": {"r²SCAN+rVV10": 6.6, "HSE06-D3(BJ)": 5.6, "rev-vdW-DF2": 7.0, "RPBE": 6.2}, "spread_in_decades": 1.4}, {"celsius": 800, "log10_per_second": {"r²SCAN+rVV10": 7.8, "HSE06-D3(BJ)": 6.9, "rev-vdW-DF2": 8.1, "RPBE": 7.5}, "spread_in_decades": 1.2}, {"celsius": 1000, "log10_per_second": {"r²SCAN+rVV10": 8.6, "HSE06-D3(BJ)": 7.9, "rev-vdW-DF2": 8.8, "RPBE": 8.3}, "spread_in_decades": 0.9}]}, {"of": "Backwards from the path's end over saddle 1.", "rates": [{"celsius": 400, "log10_per_second": {"r²SCAN+rVV10": 0.5, "HSE06-D3(BJ)": -0.3, "rev-vdW-DF2": 3.6, "RPBE": 3.9}, "spread_in_decades": 3.9}, {"celsius": 600, "log10_per_second": {"r²SCAN+rVV10": 3.6, "HSE06-D3(BJ)": 3.0, "rev-vdW-DF2": 6.0, "RPBE": 6.2}, "spread_in_decades": 3.0}, {"celsius": 800, "log10_per_second": {"r²SCAN+rVV10": 5.6, "HSE06-D3(BJ)": 5.1, "rev-vdW-DF2": 7.5, "RPBE": 7.7}, "spread_in_decades": 2.4}, {"celsius": 1000, "log10_per_second": {"r²SCAN+rVV10": 6.9, "HSE06-D3(BJ)": 6.5, "rev-vdW-DF2": 8.6, "RPBE": 8.7}, "spread_in_decades": 2.1}]}]}, "notes": ["HSE06-D3(BJ)'s values are less sure, since the program warned of the surface before the step, saddle 1, saddle 2 and the path's end (dispersion reference change).", "rev-vdW-DF2's values are less sure, since the program warned of the path's end (unconfirmed state).", "In rev-vdW-DF2 the atoms' moments differ much from r²SCAN+rVV10's in the surface before the step, saddle 1, saddle 2 and the path's end.", "RPBE's values are less sure, since the program warned of saddle 2 (unconfirmed state).", "In RPBE the atoms' moments differ much from r²SCAN+rVV10's in saddle 1."], "states": {"about": "All of these are r²SCAN+rVV10's, unless a key names another method. An atom's number is its place in the cell, and a bonded neighbour is any atom within about 1.3 times the sum of the covalent radii, which at a saddle can be a mere contact. Energies count from the surface before the step, with any arriving gas far away. An imaginary wavenumber is from DFT's curvature along a direction that the optimiser's model gave, so its size is a lower limit. Stiff vibrations are the harmonic ones above 1300 cm⁻¹, of the atoms around the reacting bonds alone. Bader's charges are left out where their basins were doubtful, and on a slab with covalent bonds between like atoms, where their signs can mislead. Löwdin's are on another scale, and are too positive by the electrons that their orbitals miss, as their mean shows. Atoms' moments are Hirshfeld's. A slab's gap and edges are those of the whole thin slab at its k-points, surface states and underside included, so they aren't the material's own. Those points omit Γ, so they can overstate even the slab's gap, and serve only to compare states. The dipole is the whole cell's, and is positive where its positive end is on top.", "in_order": [{"state": "the surface before the step", "is": "a minimum", "energy_eV": 0.0, "lengths_Å": {"H272–Si19": 3.78, "P270–Si27": 3.95, "P270–H272": 1.42, "Si23–Si27": 2.5}, "stiff_vibrations_per_cm": [2353, 2368], "bonded_neighbours_Å": {"Si19": "Si15 2.34, Si51 2.39, Si50 2.39", "Si23": "P270 2.27, Si55 2.39, Si54 2.39, Si27 2.50", "Si27": "Si59 2.34, Si58 2.35, Si3 2.43, Si23 2.50", "P270": "H271 1.42, H272 1.42, Si23 2.27", "H272": "P270 1.42"}, "loewdin_charges_e": {"Si19": -0.14, "Si23": 0.16, "Si27": 0.04, "P270": -0.01, "H272": 0.04, "mean of all atoms": 0.04}, "moments_muB": {"cell": 0.0, "Si21": 0.56, "Si22": -0.55, "Si1": -0.34, "Si5": 0.34}, "gap_eV": {"r²SCAN+rVV10": 0.41, "HSE06-D3(BJ)": 0.69}, "band_edges_from_the_vacuum_eV": {"r²SCAN+rVV10": {"highest_filled": -5.02, "lowest_empty": -4.61}, "HSE06-D3(BJ)": {"highest_filled": -5.13, "lowest_empty": -4.44}}, "dipole_e_Å": -0.25}, {"state": "the path's start", "is": "a minimum", "energy_eV": -0.01, "lengths_Å": {"H272–Si19": 3.76, "P270–Si27": 3.94, "P270–H272": 1.42, "Si23–Si27": 2.49}}, {"state": "saddle 1", "is": "a saddle", "energy_eV": 1.16, "lengths_Å": {"H272–Si19": 1.69, "P270–Si27": 4.64, "P270–H272": 1.98, "Si23–Si27": 2.81}, "angles_deg": {"P270–H272–Si19": 163, "H272–P270–Si27": 140, "Si23–Si27–P270": 20}, "imaginary_wavenumber_per_cm": 884, "stiff_vibrations_per_cm": [2344], "bonded_neighbours_Å": {"Si19": "H272 1.69, Si50 2.35, Si51 2.35, Si15 2.42", "Si23": "P270 2.23, Si55 2.35, Si54 2.35, Si27 2.81", "Si27": "Si3 2.38, Si58 2.38, Si59 2.39, Si23 2.81", "P270": "H271 1.43, Si23 2.23", "H272": "Si19 1.69"}, "loewdin_charges_e": {"Si19": 0.06, "Si23": 0.16, "Si27": -0.02, "P270": -0.16, "H272": -0.01, "mean of all atoms": 0.04}, "moments_muB": {"cell": 0.0, "Si21": 0.56, "Si22": -0.54, "Si7": -0.36, "Si5": 0.34}, "gap_eV": {"r²SCAN+rVV10": 0.15, "HSE06-D3(BJ)": 0.34}, "dipole_e_Å": -0.31}, {"state": "intermediate 1", "is": "a minimum", "energy_eV": 0.2, "lengths_Å": {"H272–Si19": 1.49, "P270–Si27": 3.96, "P270–H272": 4.37, "Si23–Si27": 2.53}}, {"state": "saddle 2", "is": "a saddle", "energy_eV": 0.33, "lengths_Å": {"H272–Si19": 1.49, "P270–Si27": 3.06, "P270–H272": 5.51, "Si23–Si27": 2.52}, "angles_deg": {"P270–H272–Si19": 120, "H272–P270–Si27": 125, "Si23–Si27–P270": 45}, "imaginary_wavenumber_per_cm": 116, "stiff_vibrations_per_cm": [2168, 2330], "bonded_neighbours_Å": {"Si19": "H272 1.49, Si51 2.36, Si50 2.36, Si15 2.39", "Si23": "P270 2.21, Si55 2.37, Si54 2.38, Si27 2.52", "Si27": "Si59 2.35, Si58 2.36, Si3 2.42, Si23 2.52", "P270": "H271 1.43, Si23 2.21", "H272": "Si19 1.49"}, "loewdin_charges_e": {"Si19": 0.18, "Si23": 0.2, "Si27": 0.07, "P270": -0.1, "H272": -0.04, "mean of all atoms": 0.04}, "moments_muB": {"cell": -2.0, "P270": -0.57, "Si15": -0.57, "Si21": 0.56, "Si22": -0.55}, "gap_eV": {"r²SCAN+rVV10": 0.47, "HSE06-D3(BJ)": 0.74}, "dipole_e_Å": -0.26}, {"state": "the path's end", "is": "a minimum", "energy_eV": -0.71, "lengths_Å": {"H272–Si19": 1.49, "P270–Si27": 2.28, "P270–H272": 6.09, "Si23–Si27": 3.55}, "stiff_vibrations_per_cm": [2171, 2337], "bonded_neighbours_Å": {"Si19": "H272 1.49, Si51 2.36, Si50 2.36, Si15 2.39", "Si23": "P270 2.25, Si55 2.33, Si54 2.33", "Si27": "P270 2.28, Si59 2.35, Si3 2.37, Si58 2.37", "P270": "H271 1.43, Si23 2.25, Si27 2.28", "H272": "Si19 1.49"}, "loewdin_charges_e": {"Si19": 0.19, "Si23": 0.11, "Si27": 0.17, "P270": -0.08, "H272": -0.04, "mean of all atoms": 0.04}, "moments_muB": {"cell": 0.0, "Si15": -0.57, "Si21": 0.56, "Si23": 0.54, "Si22": -0.53}, "gap_eV": {"r²SCAN+rVV10": 0.44, "HSE06-D3(BJ)": 0.71}, "dipole_e_Å": -0.24}]}, "structures": {"about": "Positions in Å of the reacting groups and the atoms that hold them, with the vacuum along +z. The slab is periodic in its plane, so two bonded atoms may be printed a cell apart. The minima and saddles are r²SCAN+rVV10's.", "the path's start": "Si3 8.46 15.02 14.74; Si15 7.69 2.90 13.20; Si19 7.69 5.13 13.91; Si23 7.71 10.56 13.74; Si27 7.75 13.04 13.57; Si50 5.87 5.68 12.46; Si51 9.50 5.67 12.46; Si54 5.77 9.83 12.53; Si55 9.61 9.82 12.50; Si58 5.78 13.44 12.35; Si59 9.61 13.36 12.17; P270 7.89 9.87 15.89; H271 6.52 10.14 16.20; H272 7.63 8.50 15.58", "saddle 1": "Si3 8.58 14.97 14.45; Si15 7.69 2.92 13.29; Si19 7.69 5.30 13.73; Si23 7.70 10.06 13.75; Si27 7.75 12.87 13.71; Si50 5.81 5.73 12.38; Si51 9.57 5.72 12.38; Si54 5.74 9.79 12.47; Si55 9.63 9.78 12.45; Si58 5.83 13.40 12.41; Si59 9.58 13.35 12.24; P270 7.82 8.53 15.36; H271 6.41 8.51 15.59; H272 7.74 6.66 14.71", "saddle 2": "Si3 8.42 15.05 14.80; Si15 7.69 2.59 13.54; Si19 7.68 4.97 13.65; Si23 7.70 10.56 13.65; Si27 7.75 13.07 13.58; Si50 5.80 5.68 12.41; Si51 9.57 5.67 12.42; Si54 5.74 9.82 12.52; Si55 9.63 9.81 12.50; Si58 5.77 13.44 12.36; Si59 9.63 13.36 12.19; P270 7.86 10.98 15.81; H271 6.45 11.22 15.89; H272 7.69 5.52 15.04", "the path's end": "Si3 8.35 15.30 15.08; Si15 7.69 2.59 13.54; Si19 7.68 4.98 13.64; Si23 7.68 9.88 13.71; Si27 7.75 13.43 13.75; Si50 5.79 5.67 12.40; Si51 9.58 5.66 12.41; Si54 5.70 9.72 12.49; Si55 9.63 9.71 12.45; Si58 5.79 13.46 12.42; Si59 9.57 13.37 12.25; P270 7.91 11.61 15.12; H271 6.57 11.64 15.59; H272 7.68 5.53 15.03"}, "notes_on_the_results": {"doubts": ["In at least one state a bare dimer is flat, with opposed spins, where the clean face's are buckled. The values may include that change, whose sign depends on the method.", "The program warned of the electronic state or energy of the lowest product (unconfirmed state).", "The program warned of the lowest product in rev-vdW-DF2 (changed order, unconfirmed state).", "The program warned of the lowest product in RPBE (changed order).", "The program warned of the lowest product in HSE06-D3(BJ) (dispersion reference change).", "The total spin changes between intermediate 1 and saddle 2. The crossing between the spin states wasn't calculated, and may lie higher or slow the step.", "The total spin changes between saddle 2 and the path's end. The crossing between the spin states wasn't calculated, and may lie higher or slow the step."]}, "run_times": ["relaxations with the learned potential PET-MAD and D3(BJ) (272 atoms): 108 s on 8 vCPUs (AMD EPYC).", "r²SCAN+rVV10 relaxation in our DFT code, with the learned potential PET-MAD choosing the steps, 12 runs (272 atoms): 507 to 6,463 s each on 16 vCPUs (AMD EPYC, Intel Xeon).", "a run of our DFT code that needed more memory, 22 runs (272 atoms): 221 to 2,091 s each on 16 vCPUs (AMD EPYC, AMD EPYC 9755, Intel Xeon).", "r²SCAN+rVV10 single point in our DFT code, with a search for lower electronic states, 18 runs (272 atoms): 653 to 2,612 s each on 32 vCPUs (AMD EPYC, Intel Xeon).", "search for the step's paths with the learned potential PET-MAD and D3(BJ) (272 atoms): 4,780 s on 16 vCPUs (AMD EPYC).", "r²SCAN+rVV10 search for saddles and their ends in our DFT code, with the learned potential PET-MAD choosing the steps (272 atoms): 34,884 s on 16 vCPUs (AMD EPYC).", "rev-vdW-DF2 single point in our DFT code, with a search for lower electronic states, 2 runs (272 atoms): 748 to 2,701 s each on 32 vCPUs (AMD EPYC, Intel Xeon).", "RPBE single point in our DFT code, with a search for lower electronic states, 2 runs (272 atoms): 1,337 to 4,842 s each on 16 vCPUs (AMD EPYC, Intel Xeon).", "HSE06-D3(BJ) single point in our DFT code, with a search for lower electronic states, 2 runs (272 atoms): 87 to 91 s each on one H100.", "rev-vdW-DF2 single points on 3 structures in our DFT code, with a search for lower electronic states (272 atoms): 2,570 s on 32 vCPUs (Intel Xeon).", "RPBE single points on 3 structures in our DFT code, with a search for lower electronic states (272 atoms): 8,917 s on 16 vCPUs (Intel Xeon).", "HSE06-D3(BJ) single points on 3 structures in our DFT code, with a search for lower electronic states (272 atoms): 5,832 s on 32 vCPUs (Intel Xeon).", "r²SCAN+rVV10 force constants by finite differences in our DFT code, 3 runs (272 atoms): 14,457 to 43,296 s each on 16 vCPUs (AMD EPYC, Intel Xeon 6975P-C).", "r²SCAN+rVV10 force constants by finite differences in our DFT code (272 atoms): 17,129 s on 32 vCPUs (AMD EPYC).", "search for the lowest product with the learned potential PET-MAD and D3(BJ) (272 atoms): 579 s on 16 vCPUs (Intel Xeon).", "r²SCAN+rVV10 relaxation in our DFT code, with the learned potential PET-MAD choosing the steps (272 atoms): 2,738 s on 32 vCPUs (Intel Xeon)."]}